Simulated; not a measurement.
{"formula": "Na3PdCr2S6", "space_group": "C2/m", "property": "magnetic ground state among collinear orders", "method": {"name": "r²SCAN", "program": "dft", "known_error": "On insulators without a U in our tests, it told rightly whether a magnet has a net moment or is an antiferromagnet in 124 of 135, missed measured ordered moments by 0.4 μB on average, and gave an order to 9 of 22 that really have none. Its competing phases and elements may have used any of our builds. Put on one zero, their energies agreed within 0.13 meV per atom in nine of ten, but about one magnetic run in fifty ended in another state."}, "notes": ["The moments are spins alone, and a site's is that within a sphere whose radius is about 0.4 of its atom's shortest bond.", "A label such as S1 counts that element's sites, in the structure's order."], "caution": "Some of these results are doubtful; see the notes after them.", "values": {"magnetic_order": "antiferromagnetic", "kind_of_order_is_decided_in_this_method": true, "net_moment_μB_per_formula_unit": 0.0, "site_moments_μB": {"Pd": [0.42, -0.42], "Cr": [2.72, -2.72], "S1": [0.04, -0.04], "S2": [0.08, -0.08]}, "list_of_orders": [{"order": "the ground state's order (spins opposed in all of the Cr–Cr pairs at 3.57 Å, all of the Cr–Pd pairs at 3.59 Å, none at 3.61 Å and all of the Pd–Pd pairs at 6.78 Å)", "energy_meV_per_magnetic_atom": -39}, {"order": "spins opposed in all of the Cr–Cr pairs at 3.57 Å, all of the Cr–Pd pairs at 3.59 Å, none at 3.61 Å and none of the Pd–Pd pairs at 6.78 Å", "energy_meV_per_magnetic_atom": -37}, {"order": "spins opposed in none of the Cr–Cr pairs at 3.57 Å, all of the Cr–Pd pairs at 3.59 Å, all at 3.61 Å and all of the Pd–Pd pairs at 6.78 Å", "energy_meV_per_magnetic_atom": -35}, {"order": "Cr opposed to Pd (spins opposed in none of the Cr–Cr pairs at 3.57 Å, all of the Cr–Pd pairs at 3.59 Å, all at 3.61 Å and none of the Pd–Pd pairs at 6.78 Å)", "energy_meV_per_magnetic_atom": -33}, {"order": "parallel spins", "energy_meV_per_magnetic_atom": 0}]}, "structure": {"cell": {"a": 6.188, "b": 10.86, "c": 6.75, "beta": 107.24}, "sites": [["Na", "2a", 0, 0, 0], ["Na", "4g", 0, 0.3369, 0], ["Pd", "2d", 0, 0.5, 0.5], ["Cr", "4h", 0, 0.169, 0.5], ["S", "4i", 0.2328, 0, 0.6922], ["S", "8j", 0.241, 0.329, 0.7058]], "relaxed_in": "r²SCAN", "starting_structure": "a calculated one from the Alexandria database"}, "ground_state": {"method": "r²SCAN", "program": "dft", "energy_above_hull_meV_per_atom": 48}, "notes_on_the_results": {"notes": ["By their coarse meshes of k-points, the list's energies can be several meV off.", "Spins are opposed in all of the Cr–Cr pairs at 3.56 Å and in 2/3 of the Cr–Pd pairs at 3.60 Å.", "This is the lowest state found from 19 collinear starts. The list's distances and energies, per Pd or Cr atom, are from rougher runs with fewer k-points, on the structure relaxed from parallel spins. With the two compared states relaxed and with the full k-points, this state lies 43 meV per Pd or Cr atom below parallel spins. The list leaves out further states, from −22 up.", "Calculated moments can open a gap as narrow as this crystal's in one that is really a metal, as r²SCAN's do in TaSe₂, though a real gap may also be wider."]}}